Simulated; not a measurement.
{"series": "surface segregation, as the dopant changes (its sublattice: cation sites; crystal: GaAs; face: (110); cover: none; strain: strained by −3.0% in its plane)", "what_changes": "the dopant", "about": "These values are gathered from the members' own records, and the series may have further members that aren't given here. A pair of members is compared in the methods that have both. The methods disagree on it if two put it in opposite orders, each by more than any stated margin, and it's otherwise too close to tell if one is within that margin. Signs are counted likewise. A percentage is null where the mean size is within the margin. Agreement between methods doesn't show that they're right.", "quantities": [{"quantity": "the segregation energy from a deep layer to the lowest site in the outermost layer of the atoms that it replaces, with any cover left in place, in eV", "methods_and_checks": ["Plane-wave PAW DFT on slabs in the DFT code, with no zero-point terms. The structures were relaxed with r²SCAN+rVV10, and any other method is a single point on those. This sort of step missed our check against measurements. Against 6 measured segregation enthalpies on Si(001) and Ge(001), r²SCAN+rVV10 was off by 0.29 eV on average (53% of their mean size), and too low in 4. On the same structures the error was 0.30 eV (53%) in HSE06-D3(BJ), 0.26 eV (47%) in rev-vdW-DF2, 0.28 eV (51%) in RPBE. Of 9 differences over 0.3 eV between those cases, r²SCAN+rVV10 had the right sign in 8, and was off by 0.39 eV (72%) on average. The references are all one laboratory's, from growth that may not have reached equilibrium, and no compound was checked. RPBE has no dispersion term, so can put a state that dispersion binds, as it does a large adsorbed molecule, far too high. The methods' agreement is therefore also counted without it. "], "members": [{"member": "Al", "r²SCAN+rVV10": 0.19, "HSE06-D3(BJ)": 0.21, "rev-vdW-DF2": 0.22, "RPBE": 0.25, "ωB97M-V": 0.21}, {"member": "In", "r²SCAN+rVV10": -0.28, "HSE06-D3(BJ)": -0.27, "rev-vdW-DF2": -0.27, "RPBE": -0.27, "ωB97M-V": -0.23}, {"member": "Si", "r²SCAN+rVV10": -0.75, "HSE06-D3(BJ)": -0.9, "rev-vdW-DF2": -0.36, "RPBE": -0.26}, {"member": "Zn", "note": "The program warned of one of its states in HSE06-D3(BJ).", "r²SCAN+rVV10": 0.0, "HSE06-D3(BJ)": -0.03, "rev-vdW-DF2": 0.02, "RPBE": -0.02}], "agreement": {"margin": 0.03, "all methods but RPBE": {"on_each_member's_sign": {"agree": 3, "disagree": 0, "too_close_to_tell": 1}, "on_each_pair's_order": {"agree": 6, "disagree": 0}}, "all methods": {"on_each_member's_sign": {"agree": 3, "disagree": 0, "too_close_to_tell": 1}, "on_each_pair's_order": {"agree": 5, "disagree": 0, "too_close_to_tell": 1}}, "HSE06-D3(BJ) against r²SCAN+rVV10": {"on_each_member's_sign": {"agree": 3, "disagree": 0, "too_close_to_tell": 1}, "on_each_pair's_order": {"agree": 6, "disagree": 0}, "mean_difference": -0.0375, "mean_absolute_difference_as_percent_of_the_mean_size": 17.2, "mean_absolute_difference_in_changes_between_members_as_percent_of_their_mean_size": 17.7}, "rev-vdW-DF2 against r²SCAN+rVV10": {"on_each_member's_sign": {"agree": 3, "disagree": 0, "too_close_to_tell": 1}, "on_each_pair's_order": {"agree": 6, "disagree": 0}, "mean_difference": 0.113, "mean_absolute_difference_as_percent_of_the_mean_size": 36.9, "mean_absolute_difference_in_changes_between_members_as_percent_of_their_mean_size": 37.1}, "ωB97M-V against r²SCAN+rVV10": {"on_each_member's_sign": {"agree": 2, "disagree": 0}, "on_each_pair's_order": {"agree": 1, "disagree": 0}, "mean_difference": 0.035, "mean_absolute_difference_as_percent_of_the_mean_size": 14.9, "mean_absolute_difference_in_changes_between_members_as_percent_of_their_mean_size": 6.4}, "RPBE against r²SCAN+rVV10": {"on_each_member's_sign": {"agree": 3, "disagree": 0, "too_close_to_tell": 1}, "on_each_pair's_order": {"agree": 5, "disagree": 0, "too_close_to_tell": 1}, "mean_difference": 0.135, "mean_absolute_difference_as_percent_of_the_mean_size": 47.5, "mean_absolute_difference_in_changes_between_members_as_percent_of_their_mean_size": 51.0}}}, {"quantity": "the segregation energy from a deep layer to the lowest site in the second outermost layer of the atoms that it replaces, with any cover left in place, in eV", "methods_and_checks": ["Plane-wave PAW DFT on slabs in the DFT code, with no zero-point terms. The structures were relaxed with r²SCAN+rVV10, and any other method is a single point on those. This sort of step missed our check against measurements. Against 6 measured segregation enthalpies on Si(001) and Ge(001), r²SCAN+rVV10 was off by 0.29 eV on average (53% of their mean size), and too low in 4. On the same structures the error was 0.30 eV (53%) in HSE06-D3(BJ), 0.26 eV (47%) in rev-vdW-DF2, 0.28 eV (51%) in RPBE. Of 9 differences over 0.3 eV between those cases, r²SCAN+rVV10 had the right sign in 8, and was off by 0.39 eV (72%) on average. The references are all one laboratory's, from growth that may not have reached equilibrium, and no compound was checked. RPBE has no dispersion term, so can put a state that dispersion binds, as it does a large adsorbed molecule, far too high. The methods' agreement is therefore also counted without it. "], "members": [{"member": "Al", "r²SCAN+rVV10": -0.02, "HSE06-D3(BJ)": -0.03, "rev-vdW-DF2": 0.0, "RPBE": -0.01, "ωB97M-V": -0.03}, {"member": "In", "r²SCAN+rVV10": -0.18, "HSE06-D3(BJ)": -0.15, "rev-vdW-DF2": -0.18, "RPBE": -0.19, "ωB97M-V": -0.16}, {"member": "Si", "note": "The program warned of one of its states in HSE06-D3(BJ).", "r²SCAN+rVV10": -0.39, "HSE06-D3(BJ)": -0.53, "rev-vdW-DF2": -0.14, "RPBE": -0.02}, {"member": "Zn", "note": "The program warned of one of its states in HSE06-D3(BJ).", "r²SCAN+rVV10": 0.0, "HSE06-D3(BJ)": -0.01, "rev-vdW-DF2": -0.02, "RPBE": -0.05}], "agreement": {"margin": 0.03, "all methods but RPBE": {"on_each_member's_sign": {"agree": 2, "disagree": 0, "too_close_to_tell": 2}, "on_each_pair's_order": {"agree": 4, "disagree": 1, "too_close_to_tell": 1}}, "all methods": {"on_each_member's_sign": {"agree": 1, "disagree": 0, "too_close_to_tell": 3}, "on_each_pair's_order": {"agree": 2, "disagree": 1, "too_close_to_tell": 3}}, "HSE06-D3(BJ) against r²SCAN+rVV10": {"on_each_member's_sign": {"agree": 2, "disagree": 0, "too_close_to_tell": 2}, "on_each_pair's_order": {"agree": 5, "disagree": 0, "too_close_to_tell": 1}, "mean_difference": -0.0325, "mean_absolute_difference_as_percent_of_the_mean_size": 32.2, "mean_absolute_difference_in_changes_between_members_as_percent_of_their_mean_size": 38.3}, "rev-vdW-DF2 against r²SCAN+rVV10": {"on_each_member's_sign": {"agree": 2, "disagree": 0, "too_close_to_tell": 2}, "on_each_pair's_order": {"agree": 4, "disagree": 1, "too_close_to_tell": 1}, "mean_difference": 0.0625, "mean_absolute_difference_as_percent_of_the_mean_size": 49.2, "mean_absolute_difference_in_changes_between_members_as_percent_of_their_mean_size": 62.4}, "ωB97M-V against r²SCAN+rVV10": {"on_each_member's_sign": {"agree": 1, "disagree": 0, "too_close_to_tell": 1}, "on_each_pair's_order": {"agree": 1, "disagree": 0}, "mean_difference": 0.005, "mean_absolute_difference_as_percent_of_the_mean_size": 15.0, "mean_absolute_difference_in_changes_between_members_as_percent_of_their_mean_size": 18.7}, "RPBE against r²SCAN+rVV10": {"on_each_member's_sign": {"agree": 1, "disagree": 0, "too_close_to_tell": 3}, "on_each_pair's_order": {"agree": 2, "disagree": 1, "too_close_to_tell": 3}, "mean_difference": 0.08, "mean_absolute_difference_as_percent_of_the_mean_size": 74.6, "mean_absolute_difference_in_changes_between_members_as_percent_of_their_mean_size": 96.2}}}]}